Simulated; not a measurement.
{"formula": "Ti2Pt2Au", "space_group": "P4/mbm", "property": "electric field gradients and quadrupole couplings", "method": {"name": "r²SCAN", "program": "dft", "known_error": "These runs use's own PAW data, which differ from the ground state's."}, "notes": ["The gradients are for atoms at rest. Vzz is the tensor's principal value of largest size. A coupling is the size of eQVzz/h, for the isotope's tabulated quadrupole moment Q (Stone, IAEA, INDC(NDS)-0833, 2021).", "Spin–orbit coupling is left out, which can move the gradients at and beside Pt and Au. In our tests it moved some heavy elements' by next to nothing, and Bi's in Bi₂Se₃ by over half.", "We haven't compared a gradient at Pt with measurement, so the known error doesn't cover it."], "caution": "Some of these results are doubtful; see the notes after them.", "structure": {"cell": {"a": 7.472, "c": 2.928}, "sites": [["Ti", "4g", 0.1663, 0.6663, 0], ["Pt", "4h", 0.368, 0.868, 0.5], ["Au", "2b", 0, 0, 0.5]], "relaxed_in": "r²SCAN", "starting_structure": "a calculated one from the Alexandria database"}, "values": {"sites": {"Ti": {"Vzz_1e21_V_per_m2": -4.04, "asymmetry": 0.9, "isotope": "49Ti", "quadrupole_coupling_size_MHz": 24.1, "highest_NQR_line_MHz": 4.72}, "Pt": {"Vzz_1e21_V_per_m2": 12.5, "asymmetry": 0.34}, "Au": {"Vzz_1e21_V_per_m2": 18.4, "asymmetry": 0.0, "Vzz_axis": "along c (towards a neighbouring Au)", "isotope": "197Au", "quadrupole_coupling_size_MHz": 244, "highest_NQR_line_MHz": 122}}}, "ground_state": {"method": "r²SCAN", "program": "dft", "energy_above_hull_meV_per_atom": 53, "magnetic_order": "none"}, "notes_on_the_results": {"notes": ["By Löwdin's projections in the DFT code, Au's d orbitals hold 9.68 electrons, and dxy + dx²−y² − (dxz + dyz)/2 − dz² is −0.03, with z along the axis of Vzz. These counts move charge from anions to cations, so they compare only between sites with like neighbours, and to about 0.03 electron. A positive imbalance makes Vzz more positive, but uneven p orbitals, which aren't counted, often outweigh it.", "The gradient at Pt is what is left of large parts that cancel.", "The gradient at Au is less sure than the known error says. Those of linear gold(I) were 11 to 38% too small, and those of square-planar gold(III) up to 1.9 mm/s off, most of all where the measured one is near zero.", "At Ti and Pt, a coarser mesh of k-points may change the gradient by up to a quarter, or by 0.04 × 10²¹ V/m² where it is small.", "Where the asymmetry is near 1, Vzz's sign and axis say little."]}, "run_times": {"this_property": ["r²SCAN single point with electric field gradients (10 atoms, 2,430 k-points): 54 s on 4 vCPUs (Intel Xeon).", "r²SCAN single point with electric field gradients on a coarser k-mesh as a check (10 atoms, 1,080 k-points): 62 s on 4 vCPUs (Intel Xeon).", "r²SCAN single point (10 atoms, 550 k-points): 30 s on 4 vCPUs (AMD EPYC).", "Together these used 9.7 vCPU-minutes."]}}